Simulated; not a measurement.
{"formula": "YPdCu2Ga4", "space_group": "R-3m", "property": "optical response and colour of a metal", "method": {"name": "r²SCAN", "program": "dft", "known_error": "In our tests on 21 metals, its reflectance near 633 nm missed the measured one by 4 percentage points in the median, but by 19 to 28 in copper, TiN and AuAl₂, and in an earlier test by 38 in VN."}, "notes": ["The spectrum is that of independent particles, without local fields or spin–orbit coupling. The free electrons' damping isn't calculated, but taken as 0.1 eV. The transitions between bands are smeared by 0.1 eV, and their lifetimes, which would smooth peaks and dips, are left out.", "A reflectance is a flat surface's at normal incidence, and the colour is that of its mirror reflection in daylight. They and ε are means over polarisations. The film is free-standing and has that mean ε, and the sunlight is AM1.5G. The sphere is far smaller than the wavelength, and a value for a range is a mean over photon energy.", "r²SCAN puts the filled d bands of Cu too high, so any transitions from them begin too low, in a true metal by some tenths of an eV.", "The lowest plasmon is taken as the first energy at which ε₁ rises through zero with an ε₂ under 2, or under 5 if that zero is sharp. The strongest peak of energy loss can lie far higher. Over 8 eV ε₁ often grazes zero, so the plasmon can be many eV wide, and another zero could have counted. Its energy hasn't been tested against measurement."], "structure": {"cell": {"a": 4.136, "c": 26.535}, "sites": [["Y", "3a", 0, 0, 0], ["Pd", "3b", 0, 0, 0.5], ["Cu", "6c", 0, 0, 0.2395], ["Ga", "6c", 0, 0, 0.1247], ["Ga", "6c", 0, 0, 0.4005]], "relaxed_in": "r²SCAN", "starting_structure": "a calculated one from the Alexandria database"}, "values": {"unscreened_plasma_energy_of_free_electrons_eV": 5.36, "least_unscreened_plasma_energy_over_polarisations_eV": 3.68, "polarisation_of_plasmon_and_onset": "across c", "lowest_plasmon_eV": 14.25, "interband_onset_eV": null, "reflectance_percent": {"450 nm": 52, "550 nm": 53, "633 nm": 52, "650 nm": 52}, "permittivity_at_633_nm": {"ε1": 1.6, "ε2": 19}, "interband_ε2": {"0.5 eV": 79, "0.75 eV": 44, "1 eV": 21, "1.25 eV": 14, "1.5 eV": 14, "2 eV": 19, "3 eV": 16, "5 eV": 7.6}, "colour_CIELAB": {"L*": 78, "a*": -1, "b*": 1, "C*": 1}, "sunlight_absorbed_by_an_opaque_piece_percent": 39, "daylight_through_a_10_nm_film_percent": 23, "width_of_hyperbolic_range_eV": 0.0, "absorption_of_a_small_sphere_in_water_um2_per_um3": {"400 to 700 nm": 14, "700 to 1350 nm": 6.7}, "mean_interband_ε2_from_800_to_2500_nm": 31}, "ground_state": {"method": "r²SCAN", "program": "dft", "energy_above_hull_meV_per_atom": 103, "magnetic_order": "none"}, "notes_on_the_results": {"notes": ["The free electrons' plasma energy is 5.36 eV (6.0 across c and 3.7 along c). The plasmon is given for light polarised across c, where the crystal conducts best. With the transitions between bands, the lowest plasmon lies at 14.25 eV, where that polarisation's ε₁ rises through zero and ε₂, with the free electrons' part, is 0.61.", "Up to 8 eV, the mean ε₂ of the transitions between bands has a local peak of 19 at 2.2 eV. For light polarised across c, the ε₂ of the transitions between bands is already over 1 at 0.3 eV, the lowest energy that is looked at, so no onset is given. A clear window, in which it stays under 1 just above the plasmon, is looked for only where the plasmon lies under 5 eV.", "At 633 nm, by axis, ε is −0.55 + 18i across c and 5.8 + 21i along c.", "The absorption of a small sphere of it in water has no strong, clear peak between 0.5 and 5 eV, but rises to 71 μm² per μm³ by 5 eV. The sphere's plasmon needs ε₁ near −3.5 and a small ε₂.", "From 1.39 eV to 2.34 eV, ε₁ is negative for one polarisation and positive for another, and that is the widest of several such stretches. But to count as hyperbolic it has to be larger in size than ε₂ in both, and no such range is 0.05 eV wide. Within that stretch it comes nearest at 1.51 eV, where ε is −4.9 + 15i across c and 4.6 + 15i along c."]}, "run_times": {"this_property": ["r²SCAN single point with independent-particle optics (8 atoms, 512 k-points, 111 bands, k·p interpolation between the k-points): 91 s on 4 vCPUs (Intel Xeon)."]}}